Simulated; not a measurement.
{"formula": "Cs3NaPb2F9", "space_group": "P-3m1", "property": "electric field gradients and quadrupole couplings", "method": {"name": "r²SCAN", "program": "dft", "known_error": "In our tests on 74 crystals, 83 quadrupole couplings of various elements lay typically 10% from the measured ones, and within 25% four times in five, though small ones can be far off."}, "notes": ["The gradients are for atoms at rest. Vzz is the tensor's principal value of largest size. A coupling is the size of eQVzz/h, for the isotope's tabulated quadrupole moment Q (Stone, IAEA, INDC(NDS)-0833, 2021). A site's number counts its element's sites in the structure's order.", "Spin–orbit coupling is left out, which can move the gradients at and beside Pb. In our tests it moved some heavy elements' by next to nothing, and Bi's in Bi₂Se₃ by over half.", "We haven't compared a gradient at Pb with measurement, so the known error doesn't cover it."], "caution": "Some of these results are doubtful; see the notes after them.", "values": {"sites": {"Cs1": {"Vzz_1e21_V_per_m2": -1.77, "asymmetry": 0.0, "isotope": "133Cs", "quadrupole_coupling_size_MHz": 0.147, "highest_NQR_line_MHz": 0.031}, "Cs2": {"Vzz_1e21_V_per_m2": 1.52, "asymmetry": 0.0, "isotope": "133Cs", "quadrupole_coupling_size_MHz": 0.126, "highest_NQR_line_MHz": 0.027}, "Na": {"Vzz_1e21_V_per_m2": 0.13, "asymmetry": 0.0, "Vzz_axis": "along c", "isotope": "23Na", "quadrupole_coupling_size_MHz": 0.338, "highest_NQR_line_MHz": 0.169}, "Pb": {"Vzz_1e21_V_per_m2": -2.07, "asymmetry": 0.0}, "F1": {"Vzz_1e21_V_per_m2": 9.08, "asymmetry": 0.02}, "F2": {"Vzz_1e21_V_per_m2": 6.18, "asymmetry": 0.01}}}, "structure": {"cell": {"a": 6.552, "c": 8.079}, "sites": [["Cs", "1a", 0, 0, 0], ["Cs", "2d", "1/3", "2/3", 0.3451], ["Na", "1b", 0, 0, 0.5], ["Pb", "2d", "1/3", "2/3", 0.8228], ["F", "3e", 0.5, 0, 0], ["F", "6i", 0.1684, 0.8316, 0.6637]], "relaxed_in": "r²SCAN", "starting_structure": "a calculated one from the Alexandria database"}, "ground_state": {"method": "r²SCAN", "program": "dft", "energy_above_hull_meV_per_atom": 27, "magnetic_order": "none"}, "notes_on_the_results": {"notes": ["At Cs1, Cs2, Pb, F1 and F2, a coarser mesh of k-points may change the gradient by up to a quarter, or by 0.04 × 10²¹ V/m² where it is small.", "The remaining notes are on the crystal's structure and ground state.", "The ground state's Fermi level lies about 0.4 eV below a gap of about 4.3 eV, with 1 hole between them for every 15 atoms.", "In our runs, under 1% of the halogen-rich crystals that began from a measured structure were metals without moments. So the real crystal may distort, split its valences or take moments, and have a gap, though HSE06 seldom opened one in such a metal's own structure."]}, "run_times": {"this_property": ["r²SCAN single point with electric field gradients (15 atoms, 800 k-points): 31 s on 16 vCPUs (Intel Xeon).", "r²SCAN single point with electric field gradients (15 atoms, 288 k-points): 23 s on 4 vCPUs (Intel Xeon).", "Together these used 9.8 vCPU-minutes."]}}